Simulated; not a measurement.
{"material": "amorphous B₆₅Al₁₉Si₁₀Mg₆ oxide", "family": "silicate glasses and oxynitrides", "design": {"base": "B", "second": "Mg", "second_percent": 6, "third": "Si", "third_percent": 10, "fourth": "Al", "fourth_percent": 19, "nitrogen": 0}, "nominal_atomic_percent": {"Al": 7.54, "B": 25.79, "Mg": 2.38, "O": 60.32, "Si": 3.97}, "method": "One cell of this glass, which learned potentials quenched from the melt and DFT then relaxed. One cell's values scatter about the glass's. Springs kept the hot anions from pairing. So fast a quench leaves more disorder than a real glass has, and the composition may really crystallise or unmix. VASP then calculated the cells in r²SCAN+rVV10 at one k-point, without spin. A learned potential proposes how the ions follow a strain or a field, and directions in which it slides are pinned. That can leave one cell's modulus a fifth too high. The moduli are Voigt's averages, an upper bound. Neighbours are counted within 1.32 times the cation's usual distance to its three nearest anions, and their means are over the cations. The mean bond length averages each kind of bond's median. The formation energy is from the elements' crystals and molecules, with no correction. The electrons' responses are plain r²SCAN's. The spectrum is of independent electrons on a finer mesh, with the empty bands raised by HSE06's shift. Tauc's line is fitted where α is 30,000 to 200,000 per cm, and no gap is given where it ends well below the cells' lowest transitions. The index is at 633 nm, from ε∞ in a finite field, with that spectrum's dispersion.", "check_against_measurements": {"summary": "Against measurements on dense films and bulk glasses of oxides and oxynitrides, this method's mean error, and its root-mean-square error in a change, were: density 1% low and 5% (45 cases); Young's modulus 18% low and 21% (29 cases); index 1% high and 3% (34 cases); dielectric constant κ 3% low and 37% (76 cases); Tauc gap 13% low and 23% (31 cases, and 1 with no value). Over amorphous materials of all sorts, they were 1% high and 2% for 50 bond lengths, and 1% high and 13% for 53 coordination numbers. No formation energy or thermal conductivity was compared.", "properties": {"density": {"bar": "met", "least_change_taken_as_resolved": "12%"}, "Young's modulus": {"bar": "missed, with an error in a change of 21% (23% among films), against a bar of 11% and 64% for predicting no change", "least_change_taken_as_resolved": "26%"}, "refractive index": {"bar": "missed, with an error in a change of 4.1% among films, against a bar of 3.5% and 19% for predicting no change", "least_change_taken_as_resolved": "7%"}, "dielectric constant κ": {"bar": "missed, with an error in a change of 37% (45% among films), against a bar of 15% and 90% for predicting no change", "least_change_taken_as_resolved": "57%"}, "Tauc gap": {"bar": "missed, with an error in a change of 23%, against a bar of 9% and 39% for predicting no change", "least_change_taken_as_resolved": "26%"}, "mean bond length": {"bar": "missed, with an error in a change of 2.7% among films, against a bar of 2% and 22% for predicting no change", "least_change_taken_as_resolved": "4%"}, "mean coordination number": {"bar": "missed, with an error in a change of 13% (15% among films), against a bar of 10% and 69% for predicting no change", "least_change_taken_as_resolved": "17%"}}}, "atoms_in_the_cell": {"Al": 8, "B": 26, "Mg": 2, "O": 61, "Si": 4}, "density_g_per_cm3": 2.11, "youngs_modulus_gpa": 48.579, "mean_coordination": 3.4, "mean_bond_length_angstrom": 1.536, "formation_energy_ev_per_atom": -2.711, "static_dielectric_constant": 4.245, "refractive_index": 1.498, "tauc_gap_ev": 7.351, "bulk_modulus_gpa": 32.249, "shear_modulus_gpa": 19.448, "electronic_dielectric_constant": 2.217, "hse06_gap_between_levels_at_gamma_ev": 6.55, "failures": [], "structure_from_the_learned_potential": {"cubic_cell_side_angstrom": 10.873, "positions_angstrom": {"Al": [[5.207, 2.687, 2.668], [8.143, 5.745, 5.215], [10.372, 1.345, 10.501], [7.348, 7.01, 0.135], [3.204, 5.219, 5.131], [9.916, 8.369, 7.282], [7.474, 1.828, 0.824], [2.278, 5.624, 9.266]], "B": [[4.442, 9.626, 1.156], [6.489, 3.604, 7.877], [1.652, 6.041, 3.177], [4.331, 1.335, 4.909], [6.925, 9.782, 0.508], [7.864, 2.172, 3.614], [10.089, 6.637, 3.339], [5.636, 6.928, 4.715], [1.352, 6.836, 6.753], [5.833, 10.267, 5.238], [7.231, 8.331, 6.043], [9.196, 8.977, 3.291], [0.328, 9.672, 0.818], [4.023, 1.053, 0.425], [10.657, 2.373, 6.753], [2.189, 3.066, 6.806], [2.753, 7.955, 2.01], [5.726, 5.184, 1.333], [1.106, 7.358, 0.272], [9.876, 1.998, 2.26], [6.596, 8.846, 3.511], [2.493, 10.666, 4.908], [7.006, 3.059, 5.591], [5.048, 6.157, 9.852], [9.931, 0.45, 8.034], [5.813, 3.77, 10.119]], "Mg": [[1.702, 8.341, 4.869], [9.38, 9.24, 9.911]], "O": [[5.485, 3.635, 8.813], [2.479, 2.278, 7.906], [2.344, 4.048, 9.826], [4.793, 2.443, 4.302], [0.223, 1.41, 2.425], [9.411, 1.159, 9.081], [8.525, 8.475, 6.284], [7.441, 1.964, 4.87], [9.321, 2.081, 0.965], [6.164, 6.861, 9.71], [0.226, 8.406, 0.261], [4.747, 6.019, 4.998], [2.434, 5.051, 3.54], [7.002, 2.158, 2.526], [5.243, 4.915, 10.772], [2.149, 6.555, 5.692], [5.779, 9.336, 1.131], [0.742, 6.275, 10.379], [5.702, 7.811, 3.68], [9.0, 6.032, 3.761], [6.691, 3.033, 10.796], [6.381, 2.826, 6.786], [8.941, 6.288, 0.027], [6.281, 9.301, 6.134], [5.137, 0.466, 5.623], [10.605, 1.019, 6.989], [9.61, 10.293, 3.238], [7.9, 8.586, 3.128], [10.373, 10.533, 0.206], [3.826, 6.386, 9.409], [9.748, 7.54, 8.838], [9.51, 3.089, 6.962], [7.768, 8.773, 0.068], [9.199, 2.346, 3.367], [5.275, 4.345, 2.236], [7.256, 4.288, 5.111], [4.568, 1.568, 1.537], [6.518, 6.235, 1.456], [9.886, 9.946, 8.125], [10.213, 8.046, 3.38], [3.858, 10.544, 0.347], [2.199, 7.411, 3.143], [7.581, 4.386, 8.149], [10.016, 4.818, 8.931], [1.392, 6.216, 7.925], [2.33, 7.388, 0.811], [6.839, 7.026, 5.574], [0.317, 5.941, 2.879], [0.511, 7.929, 6.472], [7.288, 0.189, 0.37], [1.074, 1.816, 10.175], [9.222, 5.73, 6.583], [0.892, 3.006, 6.303], [1.11, 10.499, 4.441], [6.235, 10.108, 3.91], [3.673, 1.798, 10.222], [1.042, 9.887, 1.935], [2.983, 1.056, 4.787], [3.07, 9.566, 5.306], [3.704, 8.883, 2.045], [3.068, 3.926, 6.271]], "Si": [[10.014, 6.21, 9.733], [0.304, 10.797, 3.096], [2.381, 2.485, 9.512], [9.111, 4.503, 7.611]]}}, "structure_relaxed_by_dft": {"cubic_cell_side_angstrom": 10.874, "positions_angstrom": {"Al": [[5.219, 2.697, 2.672], [8.123, 5.731, 5.218], [10.373, 1.341, 10.506], [7.36, 7.019, 0.136], [3.213, 5.205, 5.118], [9.92, 8.363, 7.269], [7.481, 1.843, 0.83], [2.276, 5.624, 9.27]], "B": [[4.455, 9.622, 1.173], [6.472, 3.591, 7.889], [1.64, 6.033, 3.18], [4.334, 1.356, 4.932], [6.946, 9.789, 0.522], [7.874, 2.185, 3.62], [10.067, 6.635, 3.337], [5.63, 6.932, 4.696], [1.361, 6.815, 6.748], [5.84, 10.291, 5.229], [7.251, 8.334, 6.016], [9.18, 8.989, 3.276], [0.325, 9.668, 0.821], [4.031, 1.055, 0.433], [10.66, 2.366, 6.735], [2.195, 3.062, 6.801], [2.75, 7.945, 2.021], [5.728, 5.203, 1.346], [1.103, 7.35, 0.272], [9.889, 2.01, 2.266], [6.571, 8.877, 3.479], [2.507, 10.672, 4.933], [6.978, 3.053, 5.593], [5.047, 6.173, 9.859], [9.944, 0.44, 8.021], [5.801, 3.78, 10.135]], "Mg": [[1.725, 8.342, 4.888], [9.394, 9.231, 9.903]], "O": [[5.466, 3.648, 8.826], [2.468, 2.278, 7.912], [2.343, 4.048, 9.827], [4.793, 2.458, 4.306], [0.233, 1.411, 2.435], [9.434, 1.156, 9.071], [8.55, 8.468, 6.246], [7.447, 1.968, 4.877], [9.329, 2.078, 0.968], [6.175, 6.863, 9.715], [0.221, 8.397, 0.263], [4.742, 6.017, 4.968], [2.43, 5.043, 3.536], [7.008, 2.172, 2.531], [5.24, 4.932, 10.786], [2.161, 6.541, 5.686], [5.797, 9.336, 1.153], [0.744, 6.271, 10.364], [5.692, 7.835, 3.679], [8.978, 6.031, 3.768], [6.685, 3.037, 10.798], [6.349, 2.823, 6.79], [8.951, 6.288, 0.032], [6.316, 9.321, 6.105], [5.142, 0.482, 5.637], [10.604, 1.006, 6.959], [9.62, 10.299, 3.242], [7.879, 8.623, 3.097], [10.376, 10.53, 0.202], [3.818, 6.395, 9.423], [9.752, 7.53, 8.826], [9.513, 3.082, 6.951], [7.782, 8.777, 0.062], [9.209, 2.37, 3.372], [5.282, 4.356, 2.245], [7.221, 4.287, 5.113], [4.577, 1.583, 1.542], [6.524, 6.257, 1.458], [9.896, 9.934, 8.116], [10.187, 8.044, 3.363], [3.868, 10.546, 0.374], [2.187, 7.409, 3.154], [7.582, 4.344, 8.17], [10.014, 4.805, 8.93], [1.395, 6.189, 7.919], [2.319, 7.371, 0.826], [6.837, 7.031, 5.56], [0.302, 5.936, 2.891], [0.52, 7.917, 6.468], [7.305, 0.198, 0.398], [1.076, 1.814, 10.19], [9.195, 5.72, 6.588], [0.896, 3.007, 6.294], [1.125, 10.492, 4.445], [6.2, 10.136, 3.889], [3.674, 1.794, 10.225], [1.045, 9.885, 1.938], [2.979, 1.075, 4.825], [3.095, 9.569, 5.315], [3.711, 8.864, 2.046], [3.082, 3.915, 6.263]], "Si": [[10.016, 6.2, 9.726], [0.314, 10.799, 3.104], [2.381, 2.482, 9.521], [9.102, 4.487, 7.613]]}}, "run_times": ["melt and quench on the learned potential PET-MAD-S 1.6, 6 runs (96 to 101 atoms): 3,351 to 4,782 s each on 4 vCPUs (AMD EPYC, Intel Xeon).", "r²SCAN+rVV10 relaxation in VASP, 6 runs (96 to 101 atoms): 247 to 901 s each on 16 vCPUs (AMD EPYC, Intel Xeon).", "r²SCAN response to a field in VASP, 4 runs (96 to 101 atoms): 676 to 1,001 s each on 16 vCPUs (AMD EPYC, Intel Xeon).", "r²SCAN response to a field in VASP (again, by damped steps, as the Born charges had missed their sum rule) (101 atoms): 886 s on 16 vCPUs (Intel Xeon).", "r²SCAN+rVV10 force constants in VASP, 4 runs (96 to 101 atoms): 433 to 612 s each on 16 vCPUs (AMD EPYC, Intel Xeon).", "r²SCAN+rVV10 elastic constants in VASP, 6 runs (96 to 101 atoms): 589 to 1,099 s each on 16 vCPUs (AMD EPYC, Intel Xeon).", "HSE06 levels in VASP, 4 runs (96 to 101 atoms): 105 to 162 s each on 16 vCPUs (AMD EPYC, Intel Xeon).", "r²SCAN optical spectrum in VASP, 4 runs (96 to 101 atoms): 354 to 753 s each on 16 vCPUs (AMD EPYC, Intel Xeon)."]}